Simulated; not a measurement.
{"formula": "MnO(OH)", "space_group": "Pnma", "property": "band gap and magnetic moments under pressure", "method": {"name": "r²SCAN+U (U = 1.7 eV on Mn), from cells of slightly less and more volume with the shape and atoms relaxed, at 0 K", "program": "dft", "known_error": "In our tests of r²SCAN on nine mostly stiff crystals without moments, the gap's dE/d ln V was on average 1.0 eV from the measured one and its dE/dP 7 meV per GPa, though a soft crystal's error per GPa can be many times that, and those tests say nothing of a magnet's slopes."}, "notes": ["The remaining notes are on the crystal's structure and ground state.", "In our tests on oxides, the gap in r²SCAN with a U missed measured ones by 0.5 eV on average, and was about as often too wide as too narrow.", "r²SCAN+U can choose the wrong magnetic order, or give one to a crystal that really has none."], "caution": "The crystal's structure or ground state is in some doubt; see the notes after the results.", "values": {"gap_slope_with_pressure_meV_per_GPa": -27.6, "gap_slope_with_log_volume_eV": 2.49, "least_direct_gap_slope_with_log_volume_eV": 2.45, "log_moment_slope_with_log_volume": 0.14, "hydrostatic_bulk_modulus_GPa": 90.3}, "structure": {"cell": {"a": 10.763, "b": 2.882, "c": 4.565}, "sites": [["Mn", "4c", 0.1408, 0.25, 0.0531], ["O", "4c", 0.3132, 0.25, 0.8022], ["O", "4c", 0.4284, 0.25, 0.3075], ["H", "4c", 0.3934, 0.25, 0.1034]], "relaxed_in": "r²SCAN+U (U = 1.7 eV on Mn)", "starting_structure": "a measured one from the Crystallography Open Database"}, "measured": ["The measured bulk modulus is 84 GPa, with its pressure derivative fixed at 4, by x-ray diffraction under pressure, on a natural powder that also held manganite (Wiethoff et al., Physics and Chemistry of Minerals, 2017).", "A bulk modulus that is fitted to volumes under pressure depends on how fast the fit lets it rise with pressure, and can be off by several per cent. At room temperature it also tends to lie below its value at 0 K."], "ground_state": {"method": "r²SCAN+U", "program": "dft", "energy_above_hull_meV_per_atom": 0, "band_gap_eV": 1.72, "magnetic_order": "antiferromagnetic"}, "notes_on_the_results": {"notes": ["With 2% less and more volume (steps of 0.02 in ln V), and the shape and atoms relaxed, in the same magnetic order, the pressure changes by +1.94 and −1.67 GPa, which is a bulk modulus of 90.3 GPa. Each 1% of volume changes a by 0.45%, b by 0.14% and c by 0.42%.", "The r²SCAN+U gap changes by −50 meV when squeezed and by +50 meV when stretched, so dE/d ln V is 2.49 eV and dE/dP is −27.6 meV per GPa.", "The least direct gap changes by −50 meV when squeezed and by +49 meV when stretched, so its dE/d ln V is 2.45 eV and its dE/dP is −27.2 meV per GPa.", "The integral of the spin density's size, which is 1.02 μB per atom, changes by −0.28% when squeezed and by +0.26% when stretched, so d ln m/d ln V is 0.14.", "The remaining notes are on the crystal's structure and ground state.", "In its magnetic order, a distortion strains the crystal by up to 0.4%, which is averaged out in the structure that is given."]}, "run_times": {"this_property": ["r²SCAN+U relaxation in a fixed cell, 9 runs (32 atoms, 144 k-points, spin-polarised): from 18 s (2 steps) to 2.0 min (5 steps) on 16 vCPUs, summing to 8.4 min.", "r²SCAN+U single point with band energies, 3 runs (32 atoms, 144 k-points, spin-polarised): from 31 s (bands at 30 k-points) to 70 s (bands at 83 k-points) on 16 vCPUs (Intel Xeon), summing to 2.5 min.", "Together these used 2.9 vCPU-hours."]}}